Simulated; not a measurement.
{"formula": "Ba3Sr4Ca", "space_group": "Immm", "property": "magnetic ground state among collinear orders", "method": {"name": "r²SCAN", "program": "dft", "known_error": "On metals with no moment on V to Ni or in an f shell in our tests, it told rightly whether a magnet has a net moment or is an antiferromagnet in 4 of 7, gave moments to 7 of 18 that have no magnetic order, and made weak magnets' moments several times too large. Its competing phases and elements may have used any of our builds. Put on one zero, their energies agreed within 0.13 meV per atom in nine of ten, but about one magnetic run in fifty ended in another state."}, "notes": ["The moments are spins alone, and a site's is that within a sphere whose radius is about 0.4 of its atom's shortest bond.", "A label such as Ba2 counts that element's sites, in the structure's order."], "caution": "Some of these results are doubtful; see the notes after them.", "structure": {"cell": {"a": 4.121, "b": 8.077, "c": 28.607}, "sites": [["Ba", "2a", 0, 0, 0], ["Ba", "4j", 0.5, 0, 0.2577], ["Sr", "8l", 0, 0.2488, 0.3773], ["Ca", "2c", 0.5, 0.5, 0]], "relaxed_in": "r²SCAN", "starting_structure": "a calculated one from the Alexandria database"}, "values": {"magnetic_order": "antiferromagnetic", "kind_of_order_is_decided_in_this_method": true, "net_moment_μB_per_formula_unit": 0.0}, "ground_state": {"method": "r²SCAN", "program": "dft", "energy_above_hull_meV_per_atom": 80}, "notes_on_the_results": {"notes": ["By their coarse meshes of k-points, the list's energies can be several meV off.", "Another structure of this formula, one from Alexandria in space group C2/m, lies 64 meV per atom below the crystal.", "Spins are parallel out to 13.61 Å, and opposed in all of the Ba2–Ba2 pairs at 13.87 Å and in all at 14.47 Å. The spins form alternating (001) layers, 14.3 Å apart. DFT often gives a metal weak moments that the real one lacks, so this one's may not be real.", "This is the lowest state found from nine collinear starts. The list's distances and energies, per magnetic atom, are from rougher runs with fewer k-points, on the structure relaxed from parallel spins. With the two compared states relaxed and with the full k-points, this state lies 92 meV per magnetic atom below parallel spins. The list leaves out further states, from −30 up. The atoms that count as magnetic here are 2/3 of the Ba."]}}